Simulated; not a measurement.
{"formula": "NbCoRu2", "space_group": "Amm2", "property": "Mössbauer parameters", "of": {"nucleus": "99Ru"}, "method": {"name": "r²SCAN", "program": "dft", "known_error": "In our tests its isomer shifts missed 11 measured ones by 0.06 mm/s on average, of a range of 1.9."}, "notes": ["The parameters are for atoms at rest. Velocities are for the γ ray of 89.4 keV. The coupling is eQVzz, for the excited level's tabulated quadrupole moment Q of +231 mb (Stone, IAEA, INDC(NDS)-0833, 2021). A site's number counts its element's sites in the structure's order.", "The hyperfine field rests on the calculated magnetic order, leaves out its orbital and dipolar parts, which can be as large, and isn't given as a value. In our tests on two oxides, with parallel spins, it was 0.9 and 2.9 times the measured one.", "The isomer shift is against Ru metal, from the density at the nucleus by a straight line that is fitted to the measured shifts of 11 sites. Four of those are complex ions, which we calculated in salts of our own choice. We haven't compared this nucleus's calculated couplings with measured ones.", "The gradients are those of the magnetic state, whose order, uneven filling of the orbitals or slight distortion can give a site a gradient or an asymmetry that the structure's symmetry forbids.", "Where the asymmetry is near 1, the signs and Vzz's axis say little.", "The remaining notes are on the crystal's structure and ground state.", "r²SCAN puts the magnetic metals Cr, Fe and Co too low in energy beside many of their compounds, so one that has been made can seem unstable, most of all where that element is among its competing phases.", "r²SCAN can give a metal moments that are too large, or that the real one lacks, and can choose the wrong order."], "values": {"sites": {"Ru1": {"isomer_shift_mm_per_s": 0.05, "quadrupole_coupling_mm_per_s": -0.24, "Vzz_1e21_V_per_m2": -3.15, "asymmetry": 0.94, "Vzz_axis": "along a", "contact_hyperfine_field_T": null}, "Ru2": {"isomer_shift_mm_per_s": 0.06, "quadrupole_coupling_mm_per_s": 0.2, "Vzz_1e21_V_per_m2": 2.55, "asymmetry": 0.76, "Vzz_axis": "along b (towards a neighbouring Nb)", "contact_hyperfine_field_T": null}, "Ru3": {"isomer_shift_mm_per_s": 0.08, "quadrupole_coupling_mm_per_s": 0.29, "Vzz_1e21_V_per_m2": 3.7, "asymmetry": 0.0, "Vzz_axis": "towards a neighbouring Nb", "contact_hyperfine_field_T": null}}, "mean_isomer_shift_mm_per_s": 0.07}, "structure": {"cell": {"a": 4.328, "b": 5.493, "c": 9.363}, "sites": [["Nb", "2a", 0, 0, 0], ["Nb", "2b", 0.5, 0, 0.3272], ["Co", "4d", 0, 0.241, 0.7536], ["Ru", "2a", 0, 0, 0.5019], ["Ru", "2b", 0.5, 0, 0.8256], ["Ru", "4e", 0.5, 0.2453, 0.5845]], "relaxed_in": "r²SCAN", "starting_structure": "a calculated one, made by putting other elements into a structure from the Materials Project or the Crystallography Open Database and relaxing it with the learned potential PET-OMat"}, "ground_state": {"method": "r²SCAN", "program": "dft", "energy_above_hull_meV_per_atom": 112, "magnetic_order": "antiferromagnetic"}, "notes_on_the_results": {"notes": ["At Ru1 the calculation gives a contact hyperfine field of zero.", "At Ru2 the calculation gives a contact hyperfine field of zero.", "At Ru3 the calculation gives a contact hyperfine field of size 0.2 T.", "By Löwdin's projections, Ru1's d orbitals hold 7.30 electrons, and dxy + dx²−y² − (dxz + dyz)/2 − dz² is +0.01, with z along the axis of Vzz; Ru2's d orbitals hold 7.33 electrons, and dxy + dx²−y² − (dxz + dyz)/2 − dz² is +0.01, with z along the axis of Vzz; Ru3's d orbitals hold 7.31 electrons, and dxy + dx²−y² − (dxz + dyz)/2 − dz² is +0.02, with z along the axis of Vzz. These counts move charge from anions to cations, so they compare only between sites with like neighbours, and to about 0.03 electron. A positive imbalance makes Vzz more positive, but uneven p orbitals, which aren't counted, often outweigh it."]}, "run_times": {"this_property": ["r²SCAN single point with electric field gradients, 2 runs (16 atoms, spin-polarised): 1.7 min (392 k-points) and 4.1 min (880 k-points) on 16 vCPUs (AMD EPYC).", "r²SCAN single point (16 atoms, 392 k-points, spin-polarised): 2.1 min on 16 vCPUs (AMD EPYC).", "Together these used 2.1 vCPU-hours."]}}